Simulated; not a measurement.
{"formula": "CsBr", "space_group": "Pm-3m", "property": "the elastic constants, and the bulk, shear and Young's moduli", "method": {"name": "small strains, starting from the crystal as relaxed in revPBE", "program": "our DFT code", "run_in": "revPBE", "as_run": ["Our DFT code strained the relaxed crystal, in revPBE."], "in_general": "The cell is strained slightly along each independent direction, its atoms are relaxed, and the elastic constants are read from the stresses, in the ground state's own method and magnetic order. The moduli are Hill's means for a dense polycrystal at 0 K. They say how a perfect crystal gives at first, and nothing of when it yields or breaks. Our DFT code, VASP or ABINIT gives the forces and stresses, and our own scripts fit the constants to them. Outside our DFT code they also relax the atoms, and they correct VASP's stress for its cutoff."}, "notes": ["Our DFT code strained the relaxed crystal, in revPBE."], "caution": "Some of these results are doubtful; see the notes after them.", "values": {"bulk_modulus_in_GPa": 9, "shear_modulus_in_GPa": 4, "Young's_modulus_in_GPa": 10}, "structure": {"cell": {"a": 4.538}, "sites": [["Cs", "1a", 0, 0, 0], ["Br", "1b", 0.5, 0.5, 0.5]], "relaxed_in": "revPBE", "starting_structure": "a measured one from the Crystallography Open Database"}, "notes_on_the_results": {"notes": ["Elastic constants in GPa (atoms relaxed under strains of about 1%): C₁₁ = 22.3, C₁₂ = 1.9, C₄₄ = 1.8.", "A polycrystal, by Hill's mean: bulk modulus 8.7 GPa, shear modulus 3.9 GPa, Young's modulus 10.3 GPa, Poisson's ratio 0.30. The crystal is so anisotropic that the mean is only a rough guide, since Reuss's and Voigt's bounds put the shear modulus between 2.7 and 5.2 GPa."]}, "run_times": {"this_calculation": ["Our DFT code, revPBE relaxation in a fixed cell for the elastic constants, 2 runs (2 atoms, 256 k-points, 1 step): 2 s each on 4 vCPUs (Intel Xeon)."]}}